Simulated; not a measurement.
{"formula": "Au3NbTe4", "space_group": "P-43m", "property": "point defect", "of": {"defect": "interstitial Nb"}, "method": {"name": "HSE06 supercell at one k-point, with the atoms held where r²SCAN+rVV10 left them after a search in PBEsol, and corrected for its size", "program": "VASP 6.6.1, with our DFT code for the band gap and the permittivities, and pydefect 0.10.1 for the correction"}, "notes": ["Charges from +3 to −1 were calculated, in a supercell of 48 atoms whose images lie 10.8 Å apart. There, at one mean-value k-point, away from Γ, VASP relaxed 15 defect structures with PBEsol, and then, with r²SCAN+rVV10, the best at each charge that the defect held. A relaxation stops, often at its first step in the second functional, once it is predicted to gain under 4 meV more in the first or 8 meV in the second, and that gain is counted. One that runs out of steps may have up to 50 meV left. The size correction (after Kumagai and Oba) uses a static permittivity of 11.1.", "Each charge's spin was chosen at a k-point that splits degenerate levels, and in PBEsol unless another came close there, so a higher one may be the true one. Only its likeliest places were calculated, so a lower one may have been missed. Only the nearest neighbours are listed, so longer bonds may be left out.", "The remaining notes are on the crystal's structure and ground state.", "Without spin–orbit coupling, a narrow gap in r²SCAN+rVV10 of a compound of Sb, Te, Hg or Tl can be too wide as well as too narrow."], "caution": "Some of these results are doubtful; see the notes after them.", "values": {"host_band_gap_eV": 1.57, "stable_charges": [2, 1, 0, -1], "transition_levels": [{"charges": "+2/+1", "above_valence_band_eV": 0.16, "below_conduction_band_eV": 1.42}, {"charges": "+1/0", "above_valence_band_eV": 1.09, "below_conduction_band_eV": 0.49}, {"charges": "0/-1", "above_valence_band_eV": 1.27, "below_conduction_band_eV": 0.31}]}, "structure": {"cell": {"a": 6.209}, "sites": [["Au", "3c", 0, 0.5, 0.5], ["Nb", "1b", 0.5, 0.5, 0.5], ["Te", "4e", 0.2462, 0.2462, 0.2462]], "relaxed_in": "r²SCAN+rVV10", "starting_structure": "a calculated one from the Alexandria database"}, "ground_state": {"method": "r²SCAN+rVV10", "program": "our DFT code", "energy_above_hull_meV_per_atom": 1, "magnetic_order": "none"}, "notes_on_the_results": {"notes": ["VASP then ran HSE06 on five of the defect's structures and on the perfect cell, with the atoms held. Those are the states that were stable in r²SCAN or might become so, with any other spin that lay lowest in PBEsol but that neither of the two could hold, and the hybrid hasn't tested any other charge. The valence-band top is the perfect cell's highest level, moved by r²SCAN's step from its k-point to the true top, and the gap of 1.6 eV is HSE06's by our DFT code. These values leave out spin–orbit coupling, which narrows the ground state's gap by 0.09 eV.", "As the Fermi level rises through the gap, the defect's charge goes from +2 to +1, then 0, then −1. (+2/+1) lies 0.16 eV above the valence-band top and 1.42 eV below the conduction-band bottom. (+1/0) lies 1.09 eV above the valence-band top and 0.49 eV below the conduction-band bottom. (0/−1) lies 1.27 eV above the valence-band top and 0.31 eV below the conduction-band bottom.", "Counting from the valence-band top, the study from r²SCAN+rVV10's energies, in the same gap, has (+2/+1) at 0.18 eV; (+1/0) at 0.94 eV; (0/−1) at 1.11 eV.", "At a charge of +2, with one unpaired electron and 64% of the atoms' spin on one Nb, it has 1 Nb at 2.78 Å, 3 Au at 2.84 Å and 6 Te at 3.04 to 3.13 Å. At a charge of +1, with two unpaired electrons and 60% of the atoms' spin on one Nb, it has 1 Nb at 2.77 Å, 3 Au at 2.89 Å and 6 Te at 3.03 to 3.13 Å. At a charge of 0, with one unpaired electron and 64% of the atoms' spin on one Nb, it has 1 Nb at 2.72 Å, 3 Au at 2.92 Å and 6 Te at 2.97 to 3.12 Å. At a charge of −1, it has 1 Nb at 2.64 Å, 3 Au at 2.94 to 2.98 Å and 6 Te at 2.97 to 3.09 Å.", "Where Nb has a partly filled d or f shell, its levels are less sure, since its structures and spins come from semilocal functionals, and a hybrid too can misplace such a shell. That near the valence-band top, and at so high a charge, (+2/+1) may not lie in the gap at all, given the error of the correction for the cell's size.", "The charge 0 is stable by only 0.09 eV, which is within this method's error, so it may not be stable at all."], "on_the_method": {"known_error": "This sort of defect wasn't checked systematically, but donors' levels deeper than 0.1 eV were 0.3 eV from measured ones on average, and anion vacancies' 0.5 eV."}}, "run_times": {"this_property": ["Our DFT code, r²SCAN single point, 2 runs (8 atoms): 8 s (54 k-points) and 11 s (256 k-points) on 4 vCPUs (AMD EPYC).", "Our DFT code, r²SCAN single point with band energies, 2 runs (8 atoms, 54 k-points): 11 s (bands at 14 k-points) and 13 s (bands at 19 k-points) on 4 vCPUs (AMD EPYC).", "Our DFT code, HSE06 single point with band energies (8 atoms, 54 k-points, bands at 4 k-points): 65 s on 16 vCPUs (AMD EPYC).", "Our DFT code, r²SCAN single point with band energies (8 atoms, 5×5×5 k-mesh, bands at 4 k-points): 12 s on 4 vCPUs (AMD EPYC).", "Our DFT code, r²SCAN DFPT Γ-point phonons, permittivity and Born charges with their ground state (8 atoms, 5×5×5 k-mesh, further k-points of its own for the field's response): 48 s on 16 vCPUs (AMD EPYC).", "pydefect, finite-size charge corrections, 21 runs: 1 to 3 s each on 4 vCPUs (AMD EPYC), summing to 45 s.", "Its runs, timed or not, include those on the perfect crystal, and the semilocal search for the defect's structures."]}}